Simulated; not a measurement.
{"formula": "Ba2NiRuO6", "space_group": "P6_3/mmc", "property": "electric field gradients and quadrupole couplings", "method": {"name": "r²SCAN+U (U = 2.4 eV on Ni)", "program": "our DFT code", "known_error": "In our tests on 74 crystals, none a known magnet or with a U, 83 quadrupole couplings lay typically 10% from the measured ones, but small ones can be far off, and in four salts with nearly degenerate d orbitals Fe's Mössbauer splittings were mostly 1.6 to 3 times too large."}, "notes": ["The gradients are for atoms at rest. Vzz is the tensor's principal value of largest size. A coupling is the size of eQVzz/h, for the isotope's tabulated quadrupole moment Q (Stone, IAEA, INDC(NDS)-0833, 2021). A site's number counts its element's sites in the structure's order.", "The gradient at Ni is less sure than the known error says. In our repeats of gradients over 0.3 × 10²¹ V/m² that passed our other checks, our DFT code's and VASP's sizes differed by over a quarter at 17 of 48 sites of Ni and 12 of 44 of Ir, against 4% of all others.", "At Ba1, Ba2, Ba3, Ni and Ru, a coarser mesh of k-points may change the gradient by up to a quarter, or by 0.04 × 10²¹ V/m² where it is small.", "The gradients are those of the magnetic state, whose order, uneven filling of the orbitals or slight distortion can give a site a gradient or an asymmetry that the structure's symmetry forbids. Where it makes a site's atoms differ, the largest is given. An NQR line leaves out the hyperfine field of that order, which would split it.", "The remaining notes are on the crystal's structure and ground state.", "r²SCAN+U can choose the wrong magnetic order, or give one to a crystal that really has none."], "caution": "The crystal's structure or ground state is in some doubt; see the notes after the results.", "values": {"sites": {"Ba1": {"Vzz_1e21_V_per_m2": 8.37, "asymmetry": 0.0, "isotope": "137Ba", "quadrupole_coupling_size_MHz": 47.8, "highest_NQR_line_MHz": 23.9}, "Ba2": {"Vzz_1e21_V_per_m2": 0.79, "asymmetry": 0.0, "isotope": "137Ba", "quadrupole_coupling_size_MHz": 4.49, "highest_NQR_line_MHz": 2.25}, "Ba3": {"Vzz_1e21_V_per_m2": 2.27, "asymmetry": 0.0, "isotope": "137Ba", "quadrupole_coupling_size_MHz": 12.9, "highest_NQR_line_MHz": 6.47}, "Ni": {"Vzz_1e21_V_per_m2": -0.66, "asymmetry": 0.0, "isotope": "61Ni", "quadrupole_coupling_size_MHz": 2.57, "highest_NQR_line_MHz": 1.29}, "Ru": {"Vzz_1e21_V_per_m2": 1.26, "asymmetry": 0.0, "isotope": "101Ru", "quadrupole_coupling_size_MHz": 14.1, "highest_NQR_line_MHz": 4.22}, "O1": {"Vzz_1e21_V_per_m2": 16.8, "asymmetry": 0.02, "Vzz_axis": "towards a neighbouring Ni", "isotope": "17O", "quadrupole_coupling_size_MHz": 10.4, "highest_NQR_line_MHz": 3.12}, "O2": {"Vzz_1e21_V_per_m2": -7.26, "asymmetry": 0.1, "Vzz_axis": "at right angles to c", "isotope": "17O", "quadrupole_coupling_size_MHz": 4.49, "highest_NQR_line_MHz": 1.34}, "O3": {"Vzz_1e21_V_per_m2": 8.06, "asymmetry": 0.04, "Vzz_axis": "along its bonds to Ni and Ru", "isotope": "17O", "quadrupole_coupling_size_MHz": 4.99, "highest_NQR_line_MHz": 1.5}}}, "structure": {"cell": {"a": 5.696, "c": 18.943}, "sites": [["Ba", "2a", 0, 0, 0], ["Ba", "2c", "1/3", "2/3", 0.25], ["Ba", "4f", "1/3", "2/3", 0.6193], ["Ni", "4f", "1/3", "2/3", 0.058], ["Ru", "4e", 0, 0, 0.1775], ["O", "6g", 0.5, 0, 0], ["O", "6h", 0.8511, 0.7022, 0.25], ["O", "12k", 0.1643, 0.3286, 0.1257]], "relaxed_in": "r²SCAN+U (U = 2.4 eV on Ni)", "starting_structure": "a calculated one from the Materials Project"}, "ground_state": {"method": "r²SCAN+U", "program": "our DFT code", "energy_above_hull_meV_per_atom": 55, "magnetic_order": "antiferromagnetic", "kind_of_order_is_decided_in_this_method": false}, "notes_on_the_results": {"notes": ["By Löwdin's projections, O1's p orbital along the axis of Vzz holds 1.41 electrons, and the two across it 1.78 each on average; O2's p orbital along the axis of Vzz holds 1.73 electrons, and the two across it 1.57 each on average; O3's p orbital along the axis of Vzz holds 1.53 electrons, and the two across it 1.69 each on average. These counts move charge from anions to cations, so they compare only between sites with like neighbours, and to about 0.03 electron. In our tests such counts followed large changes of a gradient, but not always those of about 10%.", "The remaining notes are on the crystal's structure and ground state.", "Another structure of this formula, one from Alexandria in space group Fm-3m, lies 33 meV per atom below the crystal.", "The magnetic order is undecided, since the lowest states are too close to rank with confidence.", "The Ru ions lie on a symmetry axis and, by a rough count from the net moment, may have their d level partly filled, and no run started from a Jahn–Teller distortion that alternates from ion to ion. So r²SCAN+U could have missed a gap that needs such a distortion, or an order of the orbitals or charges.", "The electrons with a U may settle in several states, and this is the lowest that a search found in this cell.", "The ground state's Fermi level lies about 0.8 eV below a gap of about 0.4 eV, with 4 holes between them for every 40 atoms.", "The crystal comes out as a metal with its U, which suits insulators: a U favours moments, and an order of charges or orbitals that would open a gap can be missed.", "The ground state leaves out spin–orbit coupling, which is strong on Ru, and can change or remove the moments, and with them the order and any gap."]}, "run_times": {"this_property": ["Our DFT code, r²SCAN+U single point with electric field gradients, 2 runs (40 atoms, spin-polarised): 67 s (243 k-points) and 2.8 min (192 k-points) on 16 vCPUs.", "Our DFT code, r²SCAN+U single point (40 atoms, 243 k-points, spin-polarised): 2.8 min on 16 vCPUs (Intel Xeon).", "Together these used 1.8 vCPU-hours."]}}